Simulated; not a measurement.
{"formula": "FeRh4ZnAl2", "space_group": "P4/mmm", "property": "orbital make-up of the electronic states", "method": {"name": "r²SCAN, with Löwdin's projections of the states", "program": "our DFT code", "known_error": "In our tests on 61 crystals, our DFT code and VASP agreed within 0.05 eV on a centre and 1 point on a share nine times in ten, but another choice of orbitals often changes a share by 10 to 60% of itself, and typically moves a centre by 0.1 eV, or by 0.3 for an early metal's d and 0.7 for a metal's p."}, "notes": ["Our DFT code projects the states on free atoms' orbitals, made orthogonal by Löwdin's method, and our own script averages over energy, so counts and shares are approximate.", "A shell's centre is the mean energy of the middle 80% of its filled states, over all its element's atoms, and its marks are the means around their 10% and 90% points. Its count includes its share of the bonds, so a formally empty shell has one too.", "In our tests against measurement (in arXiv:1505.05245 and arXiv:2007.11150), r²SCAN put the d states of Zn and Cd 1.6 to 3.2 eV too high.", "Energies are from the Fermi level, and states are counted down to −12 eV, or −17 for Zn 3d and Al 3p. A shell may have gaps between its marks, so its centre is a mean and needn't be a level. Weight in a distant band can pull a mark far out, and the centre too.", "Densities of states are of both spins, and are converged to about 5%, except beside narrow peaks and in dips. Those at the Fermi level are averaged over about 0.1 eV, so beside a steep edge they take in its tail.", "The rest of the states lies in shells that aren't named, such as most elements' outer s, or in no orbital, as between the atoms. Most metals' empty p shells aren't projected on, so their neighbours' counts and shares take in part of that weight.", "The remaining notes are on the crystal's structure and ground state.", "r²SCAN puts the magnetic metals Cr, Fe and Co too low in energy beside many of their compounds, so one that has been made can seem unstable, most of all where that element is among its competing phases.", "r²SCAN can give a metal moments that are too large, or that the real one lacks, and can choose the wrong order."], "structure": {"cell": {"a": 4.214, "c": 5.965}, "sites": [["Fe", "1a", 0, 0, 0], ["Rh", "4i", 0, 0.5, 0.2481], ["Zn", "1d", 0.5, 0.5, 0.5], ["Al", "1b", 0, 0, 0.5], ["Al", "1c", 0.5, 0.5, 0]], "relaxed_in": "r²SCAN", "starting_structure": "a calculated one from the Open Quantum Materials Database"}, "values": {"filled_shells": {"Fe 3d": {"electrons_per_atom": 6.4, "centre_eV": -3.94, "lower_mark_eV": -5.6, "upper_mark_eV": -1.4}, "Rh 4d": {"electrons_per_atom": 8.5, "centre_eV": -2.84, "lower_mark_eV": -5.3, "upper_mark_eV": -1.1}, "Zn 3d": {"electrons_per_atom": 10.0, "centre_eV": -7.21, "lower_mark_eV": -7.5, "upper_mark_eV": -6.0}, "Al 3p": {"electrons_per_atom": 2.3, "centre_eV": -4.0, "lower_mark_eV": -6.9, "upper_mark_eV": -1.2}}, "states_at_the_fermi_level_per_eV_per_atom": 0.16, "mean_states_per_eV_per_atom_in_ranges_from_the_fermi_level": {"−1.5 to 0 eV": 0.66, "−0.3 to 0 eV": 0.24, "0 to 0.3 eV": 0.13, "0 to 1.5 eV": 0.56}, "shares_at_the_fermi_level_percent": {"Rh 4d": 48, "Fe 3d": 17, "Al 3p": 16, "Zn 3d": 1, "the rest": 18}, "states_at_the_fermi_level_per_eV_per_atom_of_its_element": {"Fe 3d": 0.21, "Rh 4d": 0.15, "Zn 3d": 0.01, "Al 3p": 0.097}}, "ground_state": {"method": "r²SCAN", "program": "our DFT code", "energy_above_hull_meV_per_atom": 13, "magnetic_order": "ferromagnetic"}, "notes_on_the_results": {"notes": ["Within 1.5 eV of the Fermi level the density of states, per eV and atom and averaged over about 0.1 eV, is highest (1.29) at the lower end of that range. Within 1.5 eV of the Fermi level it is lowest (0.12) at +0.25 eV."]}, "run_times": {"this_property": ["Our DFT code, r²SCAN single point with density of states (8 atoms, 486 k-points, 2,816-point k-mesh for the density of states, spin-polarised): 27 s on 16 vCPUs (AMD EPYC)."]}}